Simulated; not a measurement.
{"formula": "Li2MnF6", "space_group": "P-3m1", "property": "shifts of the vibrations at Γ with pressure", "method": {"name": "harmonic modes at Γ, from force constants by displacements in r²SCAN+U, in cells with 2% less and more volume, with the shape and atoms relaxed, in the same magnetic order", "program": "The DFT code, with our own scripts for the modes and their slopes", "known_error": "We haven't tested a magnet's slopes against measurement, but in 14 insulators without moments, half of 62 measured slopes, all under 10 cm⁻¹ per GPa, were met within 0.4."}, "notes": ["A Grüneisen parameter is −d ln ν/d ln V, and a slope is that times the frequency over the bulk modulus, both at zero pressure and 0 K.", "In our tests, two codes' Grüneisen parameters differed by up to 0.15 for lines above 170 cm⁻¹, and mostly by up to 0.4 for those from 90 to 150, and none under 90 was compared. For a line near 90 cm⁻¹ that pressure softens fast, they were −5.9 and −4.4.", "Polar modes are taken at their transverse frequencies.", "The remaining notes are on the crystal's structure and ground state.", "In our tests on five chlorides and bromides, the gap in r²SCAN with a U was up to 1.5 eV too narrow. We have tested no fluoride, whose gap may be several eV too narrow.", "r²SCAN+U can choose the wrong magnetic order, or give one to a crystal that really has none."], "caution": "The crystal's structure or ground state is in some doubt; see the notes after the results.", "values": {"highest_mode_slope_cm-1_per_GPa": 4.6, "highest_mode_gruneisen_parameter": 0.36, "least_gruneisen_parameter_of_modes_from_50_cm-1": 0.13, "modes": [{"frequency_cm-1": 96, "symmetry": "A2u", "allowed_in": "infrared", "gruneisen_parameter": 1.9, "slope_cm-1_per_GPa": 3.2, "kinetic_energy_and_motion": "F 57%, Mn 42%; shifts MnF₆ groups"}, {"frequency_cm-1": 113, "symmetry": "A1g", "allowed_in": "Raman", "gruneisen_parameter": 2.9, "slope_cm-1_per_GPa": 6.0, "kinetic_energy_and_motion": "F 73%, Mn 27%; shifts MnF₆ groups"}, {"frequency_cm-1": 116, "symmetry": "A2g", "allowed_in": "neither Raman nor infrared", "gruneisen_parameter": 6.0, "slope_cm-1_per_GPa": 12.8, "kinetic_energy_and_motion": "Li 57%, F 43%"}, {"frequency_cm-1": 126, "symmetry": "Eg", "allowed_in": "Raman", "gruneisen_parameter": 2.0, "slope_cm-1_per_GPa": 4.5, "kinetic_energy_and_motion": "F 67%, Mn 26%; shifts MnF₆ groups"}, {"frequency_cm-1": 131, "symmetry": "A1u", "allowed_in": "neither Raman nor infrared", "gruneisen_parameter": 2.5, "slope_cm-1_per_GPa": 5.9, "kinetic_energy_and_motion": "F 96%; turns MnF₆ groups"}, {"frequency_cm-1": 136, "symmetry": "Eu", "allowed_in": "infrared", "gruneisen_parameter": 1.5, "slope_cm-1_per_GPa": 3.6, "kinetic_energy_and_motion": "F 60%, Mn 38%; shifts MnF₆ groups"}, {"frequency_cm-1": 138, "symmetry": "Eg", "allowed_in": "Raman", "gruneisen_parameter": 3.0, "slope_cm-1_per_GPa": 7.6, "kinetic_energy_and_motion": "F 74%; turns MnF₆ groups"}, {"frequency_cm-1": 144, "symmetry": "A2g", "allowed_in": "neither Raman nor infrared", "gruneisen_parameter": 1.6, "slope_cm-1_per_GPa": 4.2, "kinetic_energy_and_motion": "F 74%, Li 26%; turns MnF₆ groups"}, {"frequency_cm-1": 153, "symmetry": "Eu", "allowed_in": "infrared", "gruneisen_parameter": 1.5, "slope_cm-1_per_GPa": 4.1, "kinetic_energy_and_motion": "F 91%; turns MnF₆ groups"}, {"frequency_cm-1": 171, "symmetry": "Eg", "allowed_in": "Raman", "gruneisen_parameter": 1.47, "slope_cm-1_per_GPa": 4.6, "kinetic_energy_and_motion": "F 97%; turns MnF₆ groups"}, {"frequency_cm-1": 185, "symmetry": "A2g", "allowed_in": "neither Raman nor infrared", "gruneisen_parameter": 5.18, "slope_cm-1_per_GPa": 17.5, "kinetic_energy_and_motion": "F 67%, Li 33%; turns MnF₆ groups"}, {"frequency_cm-1": 214, "symmetry": "Eu", "allowed_in": "infrared", "gruneisen_parameter": 4.4, "slope_cm-1_per_GPa": 17.2, "kinetic_energy_and_motion": "Li 87%"}, {"frequency_cm-1": 215, "symmetry": "Eg", "allowed_in": "Raman", "gruneisen_parameter": 4.06, "slope_cm-1_per_GPa": 16.0, "kinetic_energy_and_motion": "Li 74%, F 24%"}, {"frequency_cm-1": 237, "symmetry": "Eu", "allowed_in": "infrared", "gruneisen_parameter": 1.6, "slope_cm-1_per_GPa": 6.9, "kinetic_energy_and_motion": "F 89%; bends MnF₆ groups"}, {"frequency_cm-1": 239, "symmetry": "A2u", "allowed_in": "infrared", "gruneisen_parameter": 2.71, "slope_cm-1_per_GPa": 11.9, "kinetic_energy_and_motion": "Li 62%, F 30%"}, {"frequency_cm-1": 240, "symmetry": "A2g", "allowed_in": "neither Raman nor infrared", "gruneisen_parameter": 1.71, "slope_cm-1_per_GPa": 7.5, "kinetic_energy_and_motion": "F 73%, Li 27%; bends MnF₆ groups"}, {"frequency_cm-1": 264, "symmetry": "A1u", "allowed_in": "neither Raman nor infrared", "gruneisen_parameter": 0.8, "slope_cm-1_per_GPa": 3.9, "kinetic_energy_and_motion": "F 86%; bends MnF₆ groups"}, {"frequency_cm-1": 271, "symmetry": "Eu", "allowed_in": "infrared", "gruneisen_parameter": 0.67, "slope_cm-1_per_GPa": 3.3, "kinetic_energy_and_motion": "F 92%; bends MnF₆ groups"}, {"frequency_cm-1": 277, "symmetry": "Eg", "allowed_in": "Raman", "gruneisen_parameter": 0.91, "slope_cm-1_per_GPa": 4.6, "kinetic_energy_and_motion": "F 99%; bends MnF₆ groups"}, {"frequency_cm-1": 293, "symmetry": "Eg", "allowed_in": "Raman", "gruneisen_parameter": 0.71, "slope_cm-1_per_GPa": 3.8, "kinetic_energy_and_motion": "F 76%, Li 24%; bends MnF₆ groups"}, {"frequency_cm-1": 303, "symmetry": "A2u", "allowed_in": "infrared", "gruneisen_parameter": 0.41, "slope_cm-1_per_GPa": 2.3, "kinetic_energy_and_motion": "F 76%, Mn 19%; bends MnF₆ groups"}, {"frequency_cm-1": 305, "symmetry": "Eu", "allowed_in": "infrared", "gruneisen_parameter": 0.98, "slope_cm-1_per_GPa": 5.5, "kinetic_energy_and_motion": "F 86%; bends MnF₆ groups"}, {"frequency_cm-1": 309, "symmetry": "A2u", "allowed_in": "infrared", "gruneisen_parameter": 1.3, "slope_cm-1_per_GPa": 7.3, "kinetic_energy_and_motion": "F 73%, Li 18%; bends MnF₆ groups"}, {"frequency_cm-1": 310, "symmetry": "Eu", "allowed_in": "infrared", "gruneisen_parameter": 1.39, "slope_cm-1_per_GPa": 7.9, "kinetic_energy_and_motion": "F 57%, Li 35%; bends MnF₆ groups"}, {"frequency_cm-1": 312, "symmetry": "A1g", "allowed_in": "Raman", "gruneisen_parameter": 0.13, "slope_cm-1_per_GPa": 0.8, "kinetic_energy_and_motion": "F 75%, Mn 23%; bends MnF₆ groups"}, {"frequency_cm-1": 316, "symmetry": "A2g", "allowed_in": "neither Raman nor infrared", "gruneisen_parameter": 2.66, "slope_cm-1_per_GPa": 15.4, "kinetic_energy_and_motion": "Li 57%, F 43%"}, {"frequency_cm-1": 318, "symmetry": "A1u", "allowed_in": "neither Raman nor infrared", "gruneisen_parameter": 0.72, "slope_cm-1_per_GPa": 4.2, "kinetic_energy_and_motion": "F 98%; bends MnF₆ groups"}, {"frequency_cm-1": 323, "symmetry": "A1g", "allowed_in": "Raman", "gruneisen_parameter": 0.63, "slope_cm-1_per_GPa": 3.7, "kinetic_energy_and_motion": "F 93%; bends MnF₆ groups"}, {"frequency_cm-1": 327, "symmetry": "A2u", "allowed_in": "infrared", "gruneisen_parameter": 0.58, "slope_cm-1_per_GPa": 3.5, "kinetic_energy_and_motion": "F 91%; bends MnF₆ groups"}, {"frequency_cm-1": 329, "symmetry": "Eg", "allowed_in": "Raman", "gruneisen_parameter": 0.78, "slope_cm-1_per_GPa": 4.7, "kinetic_energy_and_motion": "F 87%; bends MnF₆ groups"}, {"frequency_cm-1": 334, "symmetry": "A1g", "allowed_in": "Raman", "gruneisen_parameter": 0.68, "slope_cm-1_per_GPa": 4.2, "kinetic_energy_and_motion": "F 99%; bends MnF₆ groups"}, {"frequency_cm-1": 338, "symmetry": "Eg", "allowed_in": "Raman", "gruneisen_parameter": 0.9, "slope_cm-1_per_GPa": 5.6, "kinetic_energy_and_motion": "F 77%; bends MnF₆ groups"}, {"frequency_cm-1": 346, "symmetry": "Eu", "allowed_in": "infrared", "gruneisen_parameter": 1.52, "slope_cm-1_per_GPa": 9.7, "kinetic_energy_and_motion": "F 45%, Li 43%"}, {"frequency_cm-1": 357, "symmetry": "Eg", "allowed_in": "Raman", "gruneisen_parameter": 1.77, "slope_cm-1_per_GPa": 11.5, "kinetic_energy_and_motion": "Li 57%, F 41%"}, {"frequency_cm-1": 371, "symmetry": "Eu", "allowed_in": "infrared", "gruneisen_parameter": 0.7, "slope_cm-1_per_GPa": 4.8, "kinetic_energy_and_motion": "F 68%, Mn 18%; bends MnF₆ groups"}, {"frequency_cm-1": 382, "symmetry": "A1u", "allowed_in": "neither Raman nor infrared", "gruneisen_parameter": 2.06, "slope_cm-1_per_GPa": 14.4, "kinetic_energy_and_motion": "Li 80%, F 20%"}, {"frequency_cm-1": 411, "symmetry": "Eu", "allowed_in": "infrared", "gruneisen_parameter": 1.33, "slope_cm-1_per_GPa": 10.0, "kinetic_energy_and_motion": "Li 63%, F 35%"}, {"frequency_cm-1": 440, "symmetry": "A2u", "allowed_in": "infrared", "gruneisen_parameter": 0.98, "slope_cm-1_per_GPa": 7.9, "kinetic_energy_and_motion": "Li 79%"}, {"frequency_cm-1": 457, "symmetry": "Eg", "allowed_in": "Raman", "gruneisen_parameter": 1.66, "slope_cm-1_per_GPa": 13.9, "kinetic_energy_and_motion": "Li 83%, F 16%"}, {"frequency_cm-1": 487, "symmetry": "Eu", "allowed_in": "infrared", "gruneisen_parameter": 0.8, "slope_cm-1_per_GPa": 7.1, "kinetic_energy_and_motion": "F 98%; stretches Mn–F antisymmetrically"}, {"frequency_cm-1": 501, "symmetry": "Eg", "allowed_in": "Raman", "gruneisen_parameter": 0.6, "slope_cm-1_per_GPa": 5.5, "kinetic_energy_and_motion": "F 95%; stretches Mn–F antisymmetrically"}, {"frequency_cm-1": 520, "symmetry": "A1g", "allowed_in": "Raman", "gruneisen_parameter": 0.98, "slope_cm-1_per_GPa": 9.3, "kinetic_energy_and_motion": "Li 59%, F 26%"}, {"frequency_cm-1": 525, "symmetry": "Eg", "allowed_in": "Raman", "gruneisen_parameter": 0.39, "slope_cm-1_per_GPa": 3.7, "kinetic_energy_and_motion": "F 95%; stretches Mn–F antisymmetrically"}, {"frequency_cm-1": 572, "symmetry": "A1g", "allowed_in": "Raman", "gruneisen_parameter": 0.58, "slope_cm-1_per_GPa": 6.1, "kinetic_energy_and_motion": "F 71%, Mn 21%; stretches Mn–F"}, {"frequency_cm-1": 589, "symmetry": "A2u", "allowed_in": "infrared", "gruneisen_parameter": 0.46, "slope_cm-1_per_GPa": 5.0, "kinetic_energy_and_motion": "F 52%, Mn 41%; stretches Mn–F antisymmetrically"}, {"frequency_cm-1": 590, "symmetry": "Eu", "allowed_in": "infrared", "gruneisen_parameter": 0.46, "slope_cm-1_per_GPa": 5.0, "kinetic_energy_and_motion": "F 54%, Mn 44%; stretches Mn–F antisymmetrically"}, {"frequency_cm-1": 597, "symmetry": "A2u", "allowed_in": "infrared", "gruneisen_parameter": 0.6, "slope_cm-1_per_GPa": 6.6, "kinetic_energy_and_motion": "F 86%; stretches Mn–F"}, {"frequency_cm-1": 602, "symmetry": "A1g", "allowed_in": "Raman", "gruneisen_parameter": 0.38, "slope_cm-1_per_GPa": 4.2, "kinetic_energy_and_motion": "F 98%; stretches Mn–F symmetrically"}, {"frequency_cm-1": 628, "symmetry": "A1g", "allowed_in": "Raman", "gruneisen_parameter": 0.56, "slope_cm-1_per_GPa": 6.5, "kinetic_energy_and_motion": "F 64%, Li 28%; stretches Mn–F"}, {"frequency_cm-1": 629, "symmetry": "A2u", "allowed_in": "infrared", "gruneisen_parameter": 0.49, "slope_cm-1_per_GPa": 5.6, "kinetic_energy_and_motion": "F 61%, Mn 26%; stretches Mn–F antisymmetrically"}, {"frequency_cm-1": 660, "symmetry": "Eg", "allowed_in": "Raman", "gruneisen_parameter": 0.49, "slope_cm-1_per_GPa": 6.0, "kinetic_energy_and_motion": "F 51%, Mn 43%; stretches Mn–F antisymmetrically"}, {"frequency_cm-1": 692, "symmetry": "Eu", "allowed_in": "infrared", "gruneisen_parameter": 0.36, "slope_cm-1_per_GPa": 4.6, "kinetic_energy_and_motion": "F 50%, Mn 43%; stretches Mn–F antisymmetrically"}], "bulk_modulus_GPa": 55, "percent_change_of_axes_for_1_percent_of_volume": {"a": 0.31, "c": 0.37}}, "structure": {"cell": {"a": 8.462, "c": 4.376}, "sites": [["Li", "6g", 0.3429, 0, 0], ["Mn", "1a", 0, 0, 0], ["Mn", "2d", "1/3", "2/3", 0.492], ["F", "6i", 0.105, 0.895, 0.2182], ["F", "6i", 0.232, 0.768, 0.7281], ["F", "6i", 0.4354, 0.5646, 0.2517]], "relaxed_in": "r²SCAN+U (U = 1.7 eV on Mn)", "starting_structure": "a calculated one from the Materials Project"}, "ground_state": {"method": "r²SCAN+U", "program": "dft", "energy_above_hull_meV_per_atom": 32, "magnetic_order": "ferromagnetic", "kind_of_order_is_decided_in_this_method": false}, "notes_on_the_results": {"notes": ["A separate calculation of its harmonic spectrum, by frozen waves, found no imaginary mode at its own wavevectors.", "The remaining notes are on the crystal's structure and ground state.", "The crystal lies 32 meV per atom above another structure of this formula, one from the Materials Project in space group P4_2/mnm.", "The magnetic order is undecided, since the lowest states are too close to rank with confidence.", "The gap depends on the order: in r²SCAN+U and on the same k-points, another state, with opposed spins and no net moment, has a gap that is 0.21 eV wider."]}, "run_times": {"this_property": ["r²SCAN+U relaxation in a fixed cell, 5 runs (27 atoms, 180 k-points, spin-polarised): from 18 s (1 step) to 26 s (4 steps) on 16 vCPUs (AMD EPYC), summing to 1.9 min.", "r²SCAN+U finite-difference Γ-point phonons with their ground state, 3 runs (27 atoms, 36 k-points, spin-polarised): 2.9 to 4.1 min each on 16 vCPUs (Intel Xeon), summing to 11 min.", "Together these used 3.3 vCPU-hours."]}}